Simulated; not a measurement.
{"formula": "Mg8Au3Bi2", "space_group": "Cmmm", "property": "orbital make-up of the electronic states", "method": {"name": "r²SCAN, with Löwdin's projections of the states", "program": "our DFT code", "known_error": "In our tests on 61 crystals, our DFT code and VASP agreed within 0.05 eV on a centre and 1 point on a share nine times in ten, but another choice of orbitals often changes a share by 10 to 60% of itself, and typically moves a centre by 0.1 eV, or by 0.3 for an early metal's d and 0.7 for a metal's p."}, "notes": ["Our DFT code projects the states on free atoms' orbitals, made orthogonal by Löwdin's method, and our own script averages over energy, so counts and shares are approximate.", "A shell's centre is the mean energy of the middle 80% of its filled states, over all its element's atoms, and its marks are the means around their 10% and 90% points. Its count includes its share of the bonds, so a formally empty shell has one too.", "Energies are from the Fermi level, and states are counted down to −12 eV, or −17 for Bi 6s and Bi 6p. A shell may have gaps between its marks, so its centre is a mean and needn't be a level. Weight in a distant band can pull a mark far out, and the centre too.", "Densities of states are of both spins, and are converged to about 5%, except beside narrow peaks and in dips. Those at the Fermi level are averaged over about 0.1 eV, so beside a steep edge they take in its tail.", "These states are calculated without spin–orbit coupling, which would split Au 5d and Bi 6p."], "caution": "Some of these results are doubtful; see the notes after them.", "structure": {"cell": {"a": 9.055, "b": 14.638, "c": 4.511}, "sites": [["Mg", "4i", 0, 0.1055, 0], ["Mg", "4i", 0, 0.3805, 0], ["Mg", "8q", 0.2512, 0.1131, 0.5], ["Au", "2c", 0.5, 0, 0.5], ["Au", "4g", 0.2556, 0, 0], ["Bi", "4j", 0, 0.2413, 0.5]], "relaxed_in": "r²SCAN", "starting_structure": "a calculated one from the Alexandria database"}, "values": {"filled_shells": {"Au 5d": {"electrons_per_atom": 9.8, "centre_eV": -5.2, "lower_mark_eV": -6.0, "upper_mark_eV": -4.2}, "Bi 6s": {"electrons_per_atom": 1.9, "centre_eV": -11.28, "lower_mark_eV": -11.6, "upper_mark_eV": -7.7}, "Bi 6p": {"electrons_per_atom": 4.9, "centre_eV": -2.66, "lower_mark_eV": -4.7, "upper_mark_eV": -0.9}}, "states_at_the_fermi_level_per_eV_per_atom": 0.22, "mean_states_per_eV_per_atom_in_ranges_from_the_fermi_level": {"−1.5 to 0 eV": 0.34, "−0.3 to 0 eV": 0.24, "0 to 0.3 eV": 0.23, "0 to 1.5 eV": 0.22}, "shares_at_the_fermi_level_percent": {"Bi 6p": 20, "Au 5d": 3, "Bi 6s": 1, "the rest": 76}, "states_at_the_fermi_level_per_eV_per_atom_of_its_element": {"Au 5d": 0.026, "Bi 6s": 0.012, "Bi 6p": 0.29}}, "ground_state": {"method": "r²SCAN", "program": "our DFT code", "energy_above_hull_meV_per_atom": 39, "magnetic_order": "none"}, "notes_on_the_results": {"notes": ["Within 1.5 eV of the Fermi level the density of states, per eV and atom and averaged over about 0.1 eV, is highest (0.41) at −1.35 eV. Within 1.5 eV of the Fermi level it is lowest (0.19) at +0.55 eV.", "The rest of the states lies in shells that aren't named, such as most elements' outer s, or in no orbital, as between the atoms. At the Fermi level it is so large that the named shells are a poor description. Most metals' empty p shells aren't projected on, so their neighbours' counts and shares take in part of that weight."]}, "run_times": {"this_property": ["Our DFT code, r²SCAN single point with density of states (13 atoms, 200 k-points, 1,215-point k-mesh for the density of states): 35 s on 16 vCPUs (AMD EPYC)."]}}